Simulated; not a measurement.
{"formula": "Ba3Pd4In2", "space_group": "C2/m", "property": "relaxed structure and formation energy", "method": {"name": "r²SCAN", "program": "dft", "known_error": "On alloys and other crystals with few anions or none in our tests, it missed measured formation enthalpies by 0.05 eV per atom and volumes by 1.5% on average. Its competing phases and elements may have used any of our builds. Put on one zero, their energies agreed within 0.13 meV per atom in nine of ten, but about one magnetic run in fifty ended in another state."}, "notes": ["A learned potential took the relaxation's first steps, and DFT finished it. No distortion of lower symmetry was looked for, except any that an order of spins or orbitals brings, so the crystal may be unstable against one.", "The hull is built from a list of measured and predicted phases of these elements, in the same method. Most of those were relaxed by a learned potential and then loosely by DFT, which in a few left the potential's cell as it was.", "In our tests the cohesive energies of 22 transition metals missed by 0.4 eV per atom on average, and a compound carries its elements' errors in proportion.", "The states at the Fermi level are averaged over about 0.1 eV.", "A label such as Ba1 counts that element's sites, in the structure's order.", "The formation energy is relative to bcc Ba, fcc Pd (ferromagnetic in r²SCAN, unlike the real metal; the moments lower that metal by about 10 meV per Pd atom) and tetragonal In.", "Our list of phases has no other structure of this formula, so none was compared."], "values": {"formation_energy_eV_per_atom": -0.664, "energy_above_hull_meV_per_atom": 12, "cohesive_energy_eV_per_atom": 3.7, "band_gap_eV": 0.0, "states_at_fermi_level_per_eV_per_atom": 0.47, "unenhanced_sommerfeld_coefficient_mJ_per_K2_per_mol_of_atoms": 1.1, "density_g_per_cm3": 7.19, "volume_Å3_per_atom": 27.4, "magnetic_order": "none", "dimensions_of_bonding": 3, "is_polar": false, "nearest_neighbours_Å": {"Pd–In": 2.71, "Ba–Pd": 3.26}, "neighbours": {"Ba1": "8 Pd (2 at 3.29, 4 at 3.59 and 2 at 3.61 Å) and 6 In (2 at 3.88 and 4 at 3.90 Å)", "Ba2": "6 Pd at 3.26 to 3.43 Å, 4 In (1 at 3.61, 1 at 3.64 and 2 at 3.80 Å) and 3 Ba (1 at 3.86 and 2 at 4.03 Å)", "Pd1": "2 In at 2.81 Å, 2 Pd at 2.94 and 3.00 Å and 6 Ba at 3.35 to 3.61 Å", "Pd2": "3 In (2 at 2.71 and 1 at 2.73 Å), 3 Pd (2 at 2.88 and 1 at 2.94 Å) and 4 Ba (1 at 3.26, 1 at 3.29 and 2 at 3.59 Å)", "In": "5 Pd (2 at 2.71, 1 at 2.73 and 2 at 2.81 Å) and 7 Ba at 3.61 to 3.90 Å [icosahedron]"}, "lowest_mixture_of_other_formulas": [{"formula": "Ba2Pd2In", "space_group": "C2/c", "share_of_atoms": 0.556, "formation_energy_eV_per_atom": -0.656, "structure_is_by_analogy": true}, {"formula": "BaPd2In", "space_group": "Pmmn", "share_of_atoms": 0.444, "formation_energy_eV_per_atom": -0.701, "structure_is_from": "OQMD"}], "energy_above_that_mixture_meV_per_atom": 12}, "structure": {"cell": {"a": 11.615, "b": 4.677, "c": 9.226, "beta": 100.28}, "sites": [["Ba", "2a", 0, 0, 0], ["Ba", "4i", 0.3758, 0, 0.6142], ["Pd", "4i", 0.0856, 0, 0.6424], ["Pd", "4i", 0.2626, 0, 0.9135], ["In", "4i", 0.3199, 0, 0.2135]], "relaxed_in": "r²SCAN", "before_relaxation": {"source": "a calculated one from the Alexandria database", "space_group": "C2/m", "cell": {"a": 11.684, "b": 4.718, "c": 9.323, "beta": 100.15}, "sites": [["Ba", "2a", 0, 0, 0], ["Ba", "4i", 0.376, 0, 0.6142], ["Pd", "4i", 0.0862, 0, 0.6424], ["Pd", "4i", 0.2638, 0, 0.9136], ["In", "4i", 0.3205, 0, 0.2141]]}}, "notes_on_the_results": {"notes": ["The relaxed crystal is itself among the listed phases, one from Alexandria.", "No lower state came from starting with parallel or opposed spins."]}, "run_times": {"relaxation_and_ground_state": ["The learned potential PET-MAD, first guess at the structure, which DFT may not use (9 atoms): 9 s on 4 vCPUs (Intel Xeon).", "r²SCAN single point, 3 runs (9 atoms): from 14 s (162 k-points, light settings) to 16 s (160 k-points, light settings) on 4 vCPUs (AMD EPYC), summing to 46 s.", "r²SCAN single point, 9 runs: from 8 s to 17 s (both of those: 9 atoms, 162 k-points, spin-polarised, light settings) on 16 vCPUs (AMD EPYC), summing to 1.8 min.", "r²SCAN relaxation (9 atoms, 180 k-points, 5 steps): 12 s on 16 vCPUs (AMD EPYC).", "r²SCAN single point with band energies (9 atoms, 200 k-points, bands at 241 k-points): 15 s on 16 vCPUs (AMD EPYC).", "Together these used 39 vCPU-minutes."]}}